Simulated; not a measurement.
{"formula": "Rb2ZnSbH", "space_group": "P2_1/m", "property": "orbital make-up of the electronic states", "method": {"name": "r²SCAN+rVV10, with Löwdin's projections of the states", "program": "our DFT code", "known_error": "In our tests on 61 crystals, our DFT code and VASP agreed within 0.05 eV on a centre and 1 point on a share nine times in ten, but another choice of orbitals often changes a share by 10 to 60% of itself, and typically moves a centre by 0.1 eV, or by 0.3 for an early metal's d and 0.7 for a metal's p."}, "notes": ["Our DFT code projects the states on free atoms' orbitals, made orthogonal by Löwdin's method, and our own script averages over energy, so counts and shares are approximate.", "A shell's centre is the mean energy of the middle 80% of its filled states, over all its element's atoms, and its marks are the means around their 10% and 90% points. Its count includes its share of the bonds, so a formally empty shell has one too.", "In our tests against measurement (in arXiv:1505.05245 and arXiv:2007.11150), r²SCAN put the d states of Zn and Cd 1.6 to 3.2 eV too high.", "Energies are from the valence-band top, and states are counted down to −12 eV, or −17 for Rb 4p, Zn 3d, Sb 5s and Sb 5p. A shell may have gaps between its marks, so its centre is a mean and needn't be a level. Weight in a distant band can pull a mark far out, and the centre too.", "The shares of the highest filled and the lowest empty state are means over any states that are degenerate with them. Those within 0.3 eV can differ, since a flatter band nearby can outweigh that state.", "These states are calculated without spin–orbit coupling, which would split Rb 4p and Sb 5p.", "The remaining notes are on the crystal's structure and ground state.", "The gap in r²SCAN+rVV10 is typically 20 to 30% too narrow, by our tests."], "caution": "Some of these results are doubtful; see the notes after them.", "structure": {"cell": {"a": 7.315, "b": 4.475, "c": 10.129, "beta": 108.95}, "sites": [["Rb", "2e", 0.1963, 0.25, 0.4029], ["Rb", "2e", 0.2147, 0.25, 0.9585], ["Zn", "2e", 0.5479, 0.25, 0.7622], ["Sb", "2e", 0.645, 0.25, 0.2846], ["H", "2e", 0.7902, 0.25, 0.8267]], "relaxed_in": "r²SCAN+rVV10", "starting_structure": "a calculated one from the Alexandria database"}, "values": {"filled_shells": {"Rb 4p": {"electrons_per_atom": 6.0, "centre_eV": -11.69, "lower_mark_eV": -11.9, "upper_mark_eV": -11.5}, "Zn 3d": {"electrons_per_atom": 10.0, "centre_eV": -6.75, "lower_mark_eV": -7.0, "upper_mark_eV": -6.4}, "Sb 5s": {"electrons_per_atom": 1.8, "centre_eV": -7.98, "lower_mark_eV": -8.6, "upper_mark_eV": -5.1}, "Sb 5p": {"electrons_per_atom": 4.7, "centre_eV": -0.83, "lower_mark_eV": -3.0, "upper_mark_eV": -0.2}, "H 1s": {"electrons_per_atom": 1.6, "centre_eV": -3.54, "lower_mark_eV": -6.2, "upper_mark_eV": -0.8}}, "shares_within_0.3_eV_of_the_valence_band_top_percent": {"Sb 5p": 89, "Zn 3d": 1, "the rest": 9}, "shares_within_0.3_eV_of_the_conduction_band_bottom_percent": {"Sb 5p": 4, "Sb 5s": 2, "the rest": 93}, "shares_of_the_highest_filled_state_percent": {"Sb 5p": 95, "Zn 3d": 1, "the rest": 5}, "shares_of_the_lowest_empty_state_percent": {"Sb 5p": 2, "Sb 5s": 1, "H 1s": 1, "the rest": 97}}, "ground_state": {"method": "r²SCAN+rVV10", "program": "our DFT code", "energy_above_hull_meV_per_atom": 26, "magnetic_order": "none"}, "notes_on_the_results": {"notes": ["The highest energy at which Rb 4p holds most of the states is −11.44 eV, and the next band begins 2.70 eV above that.", "The rest of the states lies in shells that aren't named, such as most elements' outer s, or in no orbital, as between the atoms. At the conduction-band bottom it is so large that the named shells are a poor description. Most metals' empty p shells aren't projected on, so their neighbours' counts and shares take in part of that weight."]}, "run_times": {"this_property": ["Our DFT code, r²SCAN+rVV10 single point with density of states (10 atoms, 72 k-points, 624-point k-mesh for the density of states): 40 s on 16 vCPUs (Intel Xeon)."]}}